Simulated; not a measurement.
{"formula": "Ca2HfSnO6", "space_group": "P2_1/c", "property": "elastic stiffness", "method": {"name": "r²SCAN, from the stresses under strains of about 1% with the atoms relaxed, at 0 K", "program": "dft", "known_error": "In our tests of r²SCAN on semiconductors and insulators without moments, the bulk modulus was typically 6% from the measured one (167 crystals), and the shear modulus 4%, mostly too high (57)."}, "notes": ["The constants are the independent ones, in Voigt's notation, with x along a and y in the plane of a and b.", "The first three moduli are a polycrystal's, as Hill's means of Reuss's and Voigt's bounds, and they give the sound speeds and the Debye temperature. The hydrostatic bulk modulus is a single crystal's, in the limit of zero pressure. The minimum conductivity is Cahill's estimate of what vibrations alone would carry in the same solid fully disordered, at high temperature, and isn't the crystal's.", "An elastically stable crystal can still have unstable vibrations.", "The values leave out spin–orbit coupling.", "The remaining notes are on the crystal's structure and ground state.", "The gap in r²SCAN is typically 20 to 30% too narrow, by our tests."], "values": {"bulk_modulus_GPa": 169, "shear_modulus_GPa": 95.7, "young_modulus_GPa": 242, "poisson_ratio": 0.26, "elastically_stable": true, "elastic_constants_GPa": {"C11": 276, "C12": 124, "C13": 95.2, "C22": 315, "C23": 97.5, "C33": 304, "C44": 101, "C55": 86.6, "C66": 101, "C15": 1.3, "C25": 1.2, "C35": -0.8, "C46": 2.0}, "density_g_per_cm3": 6.27, "hydrostatic_bulk_modulus_GPa": 169, "bulk_modulus_bounds_GPa": [169, 170], "shear_modulus_bounds_GPa": [95.3, 96.2], "universal_anisotropy_index": 0.05, "bulk_over_shear_modulus": 1.77, "young_moduli_along_x_y_z_GPa": [215, 248, 259], "linear_compressibilities_along_x_y_z_per_TPa": [2.15, 1.69, 2.08], "longitudinal_sound_speed_km_per_s": 6.88, "transverse_sound_speed_km_per_s": 3.91, "mean_sound_speed_km_per_s": 4.34, "debye_temperature_K": 557, "minimum_lattice_thermal_conductivity_W_per_m_K": 1.5}, "structure": {"cell": {"a": 5.535, "b": 5.707, "c": 9.663, "beta": 124.79}, "sites": [["Ca", "4e", 0.2644, 0.051, 0.751], ["Hf", "2a", 0, 0, 0], ["Sn", "2d", 0.5, 0, 0.5], ["O", "4e", 0.1489, 0.0371, 0.2511], ["O", "4e", 0.2548, 0.7017, 0.0545], ["O", "4e", 0.3551, 0.2023, 0.053]], "relaxed_in": "r²SCAN", "starting_structure": "a calculated one from the Alexandria database"}, "ground_state": {"method": "r²SCAN", "program": "dft", "energy_above_hull_meV_per_atom": 0, "magnetic_order": "none"}, "run_times": {"this_property": ["r²SCAN relaxation in a fixed cell for the elastic constants, 9 runs (20 atoms, 72 k-points): from 9 s (2 steps) to 21 s (5 steps) on 16 vCPUs (AMD EPYC), summing to 2.4 min."]}}